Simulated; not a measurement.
{"formula": "ZrOS", "space_group": "P2_13", "property": "point defect", "of": {"defect": "interstitial Zr"}, "method": {"name": "r²SCAN supercell at one k-point, searched from several starting structures in PBEsol, relaxed in VASP, given its energies by single points in our DFT code, corrected for its size, and set against HSE06's band edges", "program": "VASP 6.6.1 for the supercells' structures, with our DFT code for their energies, our DFT code for the band edges and the permittivity, and pydefect 0.10.1 for the correction", "known_error": "This sort of defect wasn't checked systematically, but donors' levels deeper than 0.1 eV were 0.4 eV from measured ones on average, and anion vacancies' 0.6 eV; formation energies were 0.5 eV off for Schottky and Frenkel pairs, nearly all in halides, and a like calculation of neutral oxygen vacancies was 0.8 eV off. All those tests but the oxygen vacancies' had VASP's energies for the supercells, and not our DFT code's. The cells weren't relaxed again in our DFT code, which would usually change the energies only slightly. A capture's relaxation and emission peak are more sensitive to that."}, "notes": ["Where Zr has a partly filled d or f shell, its levels are less sure, since r²SCAN misplaces such a shell.", "The remaining notes are on the crystal's structure and ground state.", "The gap in r²SCAN is typically 20 to 30% too narrow, by our tests."], "values": {"host_band_gap_eV": 3.54, "stable_charges": [4, 3, 2, 1, 0], "transition_levels": [{"charges": "+4/+3", "above_valence_band_eV": 0.9, "below_conduction_band_eV": 2.64}, {"charges": "+3/+2", "above_valence_band_eV": 1.75, "below_conduction_band_eV": 1.79}, {"charges": "+2/+1", "above_valence_band_eV": 2.56, "below_conduction_band_eV": 0.98}, {"charges": "+1/0", "above_valence_band_eV": 2.89, "below_conduction_band_eV": 0.65}], "formation_energy_with_fermi_level_at_valence_band_top_eV": {"+4": -1.35, "+3": -0.45, "+2": 1.29, "+1": 3.85, "0": 6.75, "-1": 10.83, "-2": 14.23, "-3": 18.06, "-4": 21.84}, "formation_energy_with_fermi_level_in_mid_gap_eV": 4.84, "growth_for_these_energies": {"favours_the_defect": "most", "chemical_potentials_from_elements_at_0_K_eV": {"Zr": -1.98}, "in_equilibrium_with": ["solid ZrO₂ from the Materials Project", "solid Zr₂S₃ (structure by analogy)"]}, "opposite_growth": {"chemical_potentials_from_elements_at_0_K_eV": {"Zr": -5.34}, "in_equilibrium_with": ["solid ZrO₂ from the Materials Project", "solid ZrS₃ from the Materials Project"], "adds_to_formation_energy_eV": 3.36}, "unpaired_electrons": {"+4": 0, "+3": 1, "+2": 0, "+1": 1, "0": 0}, "capture_of_a_carrier": {"charge_before": 3, "captures": "electron", "zero_phonon_line_eV": 1.79, "relaxation_energy_eV": 0.27, "mean_phonon_energy_meV": 47, "huang_rhys_factor": null, "classical_barrier_to_nonradiative_capture_eV": null, "emission_peak_if_radiative_eV": 1.53, "emission_width_at_300_K_eV": 0.31}}, "structure": {"cell": {"a": 5.723}, "sites": [["Zr", "4a", 0.3213, 0.3213, 0.3213], ["O", "4a", 0.905, 0.905, 0.905], ["S", "4a", 0.5821, 0.5821, 0.5821]], "relaxed_in": "r²SCAN", "starting_structure": "a measured one from the Crystallography Open Database"}, "ground_state": {"method": "r²SCAN", "program": "our DFT code", "energy_above_hull_meV_per_atom": 0, "magnetic_order": "none"}, "notes_on_the_results": {"notes": ["Charges from +4 to −4 were calculated, in a supercell of 48 atoms whose images lie 9.9 Å apart. There, at one mean-value k-point, away from Γ, VASP relaxed 23 defect structures with PBEsol, and then, with r²SCAN, the best at each charge that the defect held. A relaxation stops, often at its first step in the second functional, once it is predicted to gain under 4 meV more in the first or 8 meV in the second, and that gain is counted. One that runs out of steps may have up to 50 meV left. The size correction (after Kumagai and Oba) uses a static permittivity of 16.9.", "Aligned by the mean electrostatic potential, HSE06's valence-band top lies 0.42 eV below r²SCAN's, and its conduction-band bottom 0.27 eV above r²SCAN's, whose gap is 2.85 eV with the supercell's settings. Unless it is said below, a deep level stays put while those edges move, so its depth changes by that edge's shift.", "The formation energies and levels are from single points in our DFT code with r²SCAN, at the same k-point, on the structures that VASP relaxed: the perfect cell's and the defect's at charges of +4, +3, +2, +1, 0, −1, −2, −3 and −4. The elements' energies are our DFT code's too, as the chemical potentials are. The structures, the spins, the orbitals that decide which states count and the relaxation that follows a capture are VASP's. So are r²SCAN's own gap and band edges above.", "No negative state was found to be stable in the gap (though the crossing (0/−2) lies only 0.20 eV inside the conduction band).", "At a charge of +4, it has 2 O at 1.94 to 2.11 Å and 3 S at 2.34 to 2.58 Å, and one Zr atom has moved 1.5 Å away from it. At a charge of +3, with one unpaired electron and 78% of the atoms' spin on two Zr, it has 3 O at 2.07 to 2.40 Å and 3 S at 2.32 to 2.63 Å, and one Zr atom has moved 0.8 Å away from it. At a charge of +2, it has 3 O at 2.14 to 2.36 Å and 3 S at 2.32 to 2.68 Å, and one Zr atom has moved 0.7 Å away from it. At a charge of +1, with one unpaired electron and 65% of the atoms' spin on two Zr, it has 3 O at 2.17 to 2.40 Å and 3 S at 2.35 to 2.68 Å, and one Zr atom has moved 0.7 Å away from it. At a charge of 0, it has 3 O at 2.14 to 2.50 Å and 4 S at 2.27 to 2.84 Å, and one S atom has moved 0.7 Å away from it.", "From its element at 0 K, whatever else that would form, it costs 1.98 eV less.", "At a charge of +3 the defect can capture an electron from the conduction-band bottom, which frees 1.79 eV. The atoms then move, by 1.4 amu^½ Å in mass-weighted distance, and give 0.27 eV to phonons, so the emission peaks at 1.53 eV. Of that relaxation, 0.10 eV is the correction for the cell's size, mostly for the ions' polarisation beyond it. The motion and its forces are only those within the cell. By the forces that set off that motion, the phonons' mean energy is 47 meV. That makes the band 0.26 eV wide at half its height in the cold, and 0.31 eV at 300 K. The classical barrier to capture and the Huang–Rhys factor are too sensitive to the small forces that were left on the initial structure to be given. Any error in HSE06's gap passes into these energies. Stiff modes rule the phonons' mean energy, so a Huang–Rhys factor made from it would be a lower bound. In our tests in GaN, this method's emission peaks were 0.15 to 0.9 eV too low.", "O₂ is taken as no richer than at 1000 K and 1 bar, and all else is at 0 K. With the Fermi level less than 0.34 eV above the valence-band top its energy is below zero, so it would form until it had pushed the Fermi level back.", "At a charge of −1, −2, −3 and −4, where it isn't stable, the last carriers may be the band's own, which only so small a cell holds near the defect. The size correction reaches 3.4 eV, so the energy at a charge of +4 and +3 is less sure. Each charge's spin was chosen at a k-point that splits degenerate levels, and in PBEsol unless another came close there, so a higher one may be the true one. Only its likeliest places were calculated, so a lower one may have been missed. Only the nearest neighbours are listed, so longer bonds may be left out. HSE06 often makes so wide a gap too narrow, by a few tenths of an eV or, in the widest, by over 2 eV, so levels may lie further from one edge or both than is given, and one just inside the true gap may be missed. The edges' error also passes into the formation energies of charged states, and of those with a shallow or localised carrier.", "The remaining notes are on the crystal's structure and ground state.", "An estimate puts this formula's other structure higher. It rests on a stored DFT result in our DFT code's r²SCAN+rVV10, shifted by a fit to the scale of our DFT code's r²SCAN. Only the shift depends on a structure that a learned potential relaxed."]}, "run_times": {"this_property": ["Our DFT code, r²SCAN single point, 11 runs: from 7 s (12 atoms, 54 k-points) to 66 s (49 atoms, 1 k-point, spin-polarised, charged cell) on 4 vCPUs, summing to 6.2 min.", "Our DFT code, HSE06 single point with band energies (12 atoms, 54 k-points, bands at 3 k-points): 35 s on 16 vCPUs (AMD EPYC).", "Our DFT code, r²SCAN single point with band energies (12 atoms, 5×5×5 k-mesh, bands at 4 k-points): 8 s on 4 vCPUs (AMD EPYC).", "Our DFT code, r²SCAN DFPT Γ-point phonons, permittivity and Born charges with their ground state (12 atoms, 54 k-points, further k-points of its own for the field's response): 15 s on 16 vCPUs (AMD EPYC).", "pydefect, finite-size charge corrections, 34 runs: 2 to 3 s each on 4 vCPUs, summing to 70 s.", "Its runs, timed or not, include those on the perfect crystal, and any on an element, but not those behind its hull of competing phases."]}}